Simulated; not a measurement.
{"formula": "V12Al3As", "space_group": "Pmmm", "property": "electric field gradients and quadrupole couplings", "method": {"name": "r²SCAN", "program": "dft", "known_error": "In our tests on 74 crystals, none a known magnet or with a U, 83 quadrupole couplings lay typically 10% from the measured ones, but small ones can be far off, and in four salts with nearly degenerate d orbitals Fe's Mössbauer splittings were mostly 1.6 to 3 times too large."}, "notes": ["The gradients are for atoms at rest. Vzz is the tensor's principal value of largest size. A coupling is the size of eQVzz/h, for the isotope's tabulated quadrupole moment Q (Stone, IAEA, INDC(NDS)-0833, 2021). A site's number counts its element's sites in the structure's order.", "The gradients are those of the magnetic state, whose order, uneven filling of the orbitals or slight distortion can give a site a gradient or an asymmetry that the structure's symmetry forbids. Where it makes a site's atoms differ, the largest is given. An NQR line leaves out the hyperfine field of that order, which would split it.", "The remaining notes are on the crystal's structure and ground state.", "r²SCAN can give a metal moments that are too large, or that the real one lacks, and can choose the wrong order."], "caution": "Some of these results are doubtful; see the notes after them.", "structure": {"cell": {"a": 4.793, "b": 4.772, "c": 9.563}, "sites": [["V", "2m", 0, 0.2522, 0], ["V", "2n", 0, 0.2534, 0.5], ["V", "2s", 0.5, 0, 0.1265], ["V", "2s", 0.5, 0, 0.3748], ["V", "4x", 0.2514, 0.5, 0.2542], ["Al", "1f", 0.5, 0.5, 0], ["Al", "2q", 0, 0, 0.252], ["As", "1h", 0.5, 0.5, 0.5]], "relaxed_in": "r²SCAN", "starting_structure": "a calculated one from the Alexandria database"}, "values": {"sites": {"V1": {"Vzz_1e21_V_per_m2": 3.88, "asymmetry": 0.17, "isotope": "51V", "quadrupole_coupling_size_MHz": 4.88, "highest_NQR_line_MHz": 1.04}, "V2": {"Vzz_1e21_V_per_m2": -3.33, "asymmetry": 0.07, "isotope": "51V", "quadrupole_coupling_size_MHz": 4.19, "highest_NQR_line_MHz": 0.898}, "V3": {"Vzz_1e21_V_per_m2": 2.92, "asymmetry": 0.3, "isotope": "51V", "quadrupole_coupling_size_MHz": 3.67, "highest_NQR_line_MHz": 0.78}, "V4": {"Vzz_1e21_V_per_m2": -2.81, "asymmetry": 0.1, "isotope": "51V", "quadrupole_coupling_size_MHz": 3.53, "highest_NQR_line_MHz": 0.756}, "V5": {"Vzz_1e21_V_per_m2": -2.17, "asymmetry": 0.85, "isotope": "51V", "quadrupole_coupling_size_MHz": 2.73, "highest_NQR_line_MHz": 0.541}, "Al1": {"Vzz_1e21_V_per_m2": 0.33, "asymmetry": 0.56, "isotope": "27Al", "quadrupole_coupling_size_MHz": 1.18, "highest_NQR_line_MHz": 0.335}, "Al2": {"Vzz_1e21_V_per_m2": -0.23, "asymmetry": 0.56, "isotope": "27Al", "quadrupole_coupling_size_MHz": 0.832, "highest_NQR_line_MHz": 0.237}, "As": {"Vzz_1e21_V_per_m2": -1.26, "asymmetry": 0.03, "Vzz_axis": "along c", "isotope": "75As", "quadrupole_coupling_size_MHz": 9.49, "highest_NQR_line_MHz": 4.75}}}, "ground_state": {"method": "r²SCAN", "program": "dft", "energy_above_hull_meV_per_atom": 80, "magnetic_order": "antiferromagnetic", "kind_of_order_is_decided_in_this_method": false}, "notes_on_the_results": {"notes": ["By Löwdin's projections, As's p orbital along the axis of Vzz holds 1.31 electrons, and the two across it 1.30 each on average. These counts move charge from anions to cations, so they compare only between sites with like neighbours, and to about 0.03 electron. In our tests an imbalance of under 0.2 electron followed the gradient poorly.", "At V1, V2, V3, V4, V5, Al1 and Al2, a coarser mesh of k-points may change the gradient by up to a quarter, or by 0.04 × 10²¹ V/m² where it is small.", "Where the asymmetry is near 1, Vzz's sign and axis say little.", "The remaining notes are on the crystal's structure and ground state.", "The magnetic order is undecided, since the lowest states are too close to rank with confidence.", "In its magnetic order, a distortion shifts atoms by up to 0.02 Å, which is averaged out in the structure that is given."]}, "run_times": {"this_property": ["r²SCAN single point with electric field gradients, 2 runs (32 atoms, spin-polarised): 98 s (108 k-points) and 3.0 min (224 k-points) on 16 vCPUs (AMD EPYC).", "r²SCAN single point (32 atoms, 224 k-points, spin-polarised): 3.9 min on 16 vCPUs (AMD EPYC).", "Together these used 2.3 vCPU-hours."]}}